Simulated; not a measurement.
{"formula": "La6Ga2Si", "space_group": "Immm", "property": "orbital make-up of the electronic states", "method": {"name": "r²SCAN, with Löwdin's projections of the states", "program": "our DFT code", "known_error": "In our tests on 61 crystals, our DFT code and VASP agreed within 0.05 eV on a centre and 1 point on a share nine times in ten, but another choice of orbitals often changes a share by 10 to 60% of itself, and typically moves a centre by 0.1 eV, or by 0.3 for an early metal's d and 0.7 for a metal's p."}, "notes": ["Our DFT code projects the states on free atoms' orbitals, made orthogonal by Löwdin's method, and our own script averages over energy, so counts and shares are approximate.", "A shell's centre is the mean energy of the middle 80% of its filled states, over all its element's atoms, and its marks are the means around their 10% and 90% points. Its count includes its share of the bonds, so a formally empty shell has one too.", "Energies are from the Fermi level, and states are counted down to −12 eV, or −17 for La 5d, Ga 4s, Ga 4p and Si 3p. A shell may have gaps between its marks, so its centre is a mean and needn't be a level. Weight in a distant band can pull a mark far out, and the centre too.", "Densities of states are of both spins, and are converged to about 5%, except beside narrow peaks and in dips. Those at the Fermi level are averaged over about 0.1 eV, so beside a steep edge they take in its tail.", "The rest of the states lies in shells that aren't named, such as most elements' outer s, or in no orbital, as between the atoms. Most metals' empty p shells aren't projected on, so their neighbours' counts and shares take in part of that weight.", "The d shell of La is wide enough to take in part of the neighbours' states, so its weight in the filled states and at the Fermi level can be too high.", "The f shell of La is empty in the free atom, so its count is mixed in from other states, and its weight in the filled states and at the Fermi level depends much on the projection."], "values": {"filled_shells": {"La 5d": {"electrons_per_atom": 2.1, "centre_eV": -1.23, "lower_mark_eV": -4.3, "upper_mark_eV": -0.2}, "La 4f": {"electrons_per_atom": 0.1, "centre_eV": -0.82, "lower_mark_eV": -2.8, "upper_mark_eV": -0.1}, "Ga 4s": {"electrons_per_atom": 1.1, "centre_eV": -5.73, "lower_mark_eV": -6.8, "upper_mark_eV": -3.9}, "Ga 4p": {"electrons_per_atom": 2.1, "centre_eV": -1.21, "lower_mark_eV": -3.7, "upper_mark_eV": -0.3}, "Si 3p": {"electrons_per_atom": 2.9, "centre_eV": -1.83, "lower_mark_eV": -2.5, "upper_mark_eV": -0.7}}, "states_at_the_fermi_level_per_eV_per_atom": 0.91, "mean_states_per_eV_per_atom_in_ranges_from_the_fermi_level": {"−1.5 to 0 eV": 1.03, "−0.3 to 0 eV": 1.07, "0 to 0.3 eV": 0.79, "0 to 1.5 eV": 1.27}, "shares_at_the_fermi_level_percent": {"La 5d": 71, "Ga 4p": 9, "La 4f": 7, "Si 3p": 2, "the rest": 10}, "states_at_the_fermi_level_per_eV_per_atom_of_its_element": {"La 5d": 0.98, "La 4f": 0.092, "Ga 4s": 0.01, "Ga 4p": 0.37, "Si 3p": 0.19}}, "structure": {"cell": {"a": 9.988, "b": 10.414, "c": 10.675}, "sites": [["La", "8l", 0, 0.3064, 0.2488], ["La", "8m", 0.2123, 0, 0.1681], ["La", "8n", 0.2617, 0.3293, 0], ["Ga", "4g", 0, 0.1338, 0], ["Ga", "4i", 0, 0, 0.3807], ["Si", "2b", 0, 0.5, 0.5], ["Si", "2d", 0.5, 0, 0.5]], "relaxed_in": "r²SCAN", "starting_structure": "a calculated one from the Alexandria database"}, "ground_state": {"method": "r²SCAN", "program": "our DFT code", "energy_above_hull_meV_per_atom": 82, "magnetic_order": "none"}, "notes_on_the_results": {"notes": ["Within 1.5 eV of the Fermi level the density of states, per eV and atom and averaged over about 0.1 eV, is highest (1.86) at the upper end of that range. Within 1.5 eV of the Fermi level it is lowest (0.73) at +0.25 eV."]}, "run_times": {"this_property": ["Our DFT code, r²SCAN single point with density of states (18 atoms, 5×5×5 k-mesh, 9×9×9 k-mesh for the density of states): 2.8 min on 16 vCPUs (Intel Xeon)."]}}